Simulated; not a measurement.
{"formula": "C7HClKNO4", "space_group": "P2_1/c", "property": "refractive index and optical absorption", "method": {"name": "r²SCAN+rVV10 by independent particles, moved to HSE06's gap, without excitons, local fields, phonons or spin–orbit coupling", "program": "dft", "known_error": "In our tests on 54 crystals with direct gaps over 1.2 eV, it missed the refractive index measured below the gap by 3% on average, while Abbe numbers were about a quarter too high, and absorption near the edge was often only half the measured."}, "notes": ["Local fields, which are strong in a molecule or a molecular ion, would lower the index most along its bonds, and can halve the birefringence, though they hardly changed a carbonate's.", "The onsets share the error of HSE06's gap. In our tests on 150 semiconductors to which it gave 1 to 4 eV, HSE06 missed the measured gap by 0.3 eV on average, and was up to about 1 eV too narrow in ionic ones.", "The remaining notes are on the crystal's structure and ground state.", "The gap in r²SCAN+rVV10 is typically 20 to 30% too narrow, by our tests."], "caution": "The crystal's structure or ground state is in some doubt; see the notes after the results.", "values": {"refractive_index_at_long_wavelengths": 1.9, "electronic_permittivity": 3.6, "refractive_index_at_589_nm": 2.05, "refractive_index_at_589_nm_by_polarisation": {"at 24° from c": 1.62, "at 35° from a": 2.23, "along b": 2.25}, "birefringence_at_long_wavelengths": 0.535, "birefringence_at_589_nm": 0.632, "abbe_number": null, "onset_of_direct_absorption_at_1_per_μm_eV": 2.53, "onset_above_band_gap_eV": 0.06, "onset_of_direct_absorption_at_10_per_μm_eV": 2.66, "direct_absorption_at_589_nm_per_μm": 0, "efficiency_of_an_ideal_solar_cell_0.5_μm_thick_by_direct_absorption_percent": 10.6}, "structure": {"cell": {"a": 6.958, "b": 16.977, "c": 6.784, "beta": 101.19}, "sites": [["K", "4e", 0.1503, 0.0617, 0.2805], ["C", "4e", 0.1781, 0.7011, 0.5121], ["C", "4e", 0.2107, 0.6555, 0.0253], ["C", "4e", 0.2729, 0.6202, 0.5721], ["C", "4e", 0.2907, 0.7306, 0.0726], ["C", "4e", 0.4251, 0.1856, 0.7617], ["C", "4e", 0.4693, 0.6184, 0.687], ["C", "4e", 0.4869, 0.7346, 0.1846], ["O", "4e", 0.0077, 0.6995, 0.4144], ["O", "4e", 0.1756, 0.561, 0.5207], ["O", "4e", 0.2458, 0.1826, 0.6588], ["O", "4e", 0.41, 0.1768, 0.2572], ["N", "4e", 0.1468, 0.5931, 0.9858], ["H", "4e", 0.177, 0.2346, 0.6418], ["Cl", "4e", 0.4286, 0.0285, 0.7379]], "relaxed_in": "r²SCAN+rVV10", "starting_structure": "a measured one from the Crystallography Open Database"}, "ground_state": {"method": "r²SCAN+rVV10", "program": "dft", "energy_above_hull_meV_per_atom": 339, "magnetic_order": "none"}, "notes_on_the_results": {"notes": ["Every transition is moved up by 0.77 eV, which makes the least direct gap 2.47 eV, as in HSE06. That is also its band gap.", "The transition across r²SCAN+rVV10's least direct gap, at Γ, is weak: its Kane energy 2|p|²/m is 0.01 eV, as a mean over polarisations. That is summed over the 2 transitions within about 0.03 eV of the lowest. The first transition at that point whose mean Kane energy is 1 eV or more lies 1.04 eV higher.", "Some polarisation reaches 1 per μm at 2.49 eV, and at 2.62 eV all of them do, a spread of 0.13 eV. The first polarisation lies along b and the last at 7° from a, 90° apart.", "Up to 9 eV, the mean ε₂, smoothed by 0.1 eV, has 5 peaks, of which the lowest in energy and the most prominent are 1.8 at 2.8 eV, 6.3 at 3.6 eV, 5.1 at 4.9 eV and 3.6 at 6.4 eV.", "The mean index rises by 0.3343 from 656 to 486 nm, for an Abbe number of 3.2, which doesn't count, since the crystal absorbs at or near those wavelengths.", "Sunlight (AM1.5G) offers 6.6 mA/cm² above the band gap of 2.47 eV, of which a film 500 nm thick on a mirror, with no reflection at its front, absorbs 5.3. With only the radiative loss of a perfect absorber with that gap, a film's efficiency would be 10.6%.", "The remaining notes are on the crystal's structure and ground state.", "Its volume ends 6% smaller than in the measured structure from which it began."]}, "run_times": {"this_property": ["HSE06 single point with band energies (60 atoms, 12 k-points, bands at 6 k-points): 40 s on 32 vCPUs (AMD EPYC).", "r²SCAN+rVV10 single point with independent-particle optics (60 atoms, 20 k-points, 319 bands, k·p interpolation between the k-points): 57 s on 16 vCPUs (AMD EPYC).", "r²SCAN+rVV10 single point with independent-particle optics (60 atoms, 20 k-points, 1 k-point for the optics, 83 empty bands): 44 s on 16 vCPUs (AMD EPYC).", "Together these used 48 vCPU-minutes."]}}